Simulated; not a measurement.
{"compound": "Os3(CO)10ClH", "formula": "C10HClO10Os3", "g_per_mol": 887.2, "ligands_with_charges_guessed_from_their_bond_lengths": {"CO": "[C-]#[O+], bound by 1 C", "Cl": "[Cl-], bound by 1 Cl to 2 metal atoms", "H": "[H-], bound by 1 H to 2 metal atoms"}, "crystal": "The start is a measured structure (Churchill and Lashewycz, 1979, Inorganic Chemistry 18 1926; COD 4343648). As it's used here, it's in P-1 and is made of molecules, with 2 C10HClO10Os3 in a primitive cell.", "method": "Plane-wave PAW DFT in VASP 6.6.1, at 520 eV, without spin–orbit coupling. rev-vdW-DF2 relaxed the crystal, with its cell and in its starting symmetry unless a mode at Γ proved clearly unstable, and the free molecule. r²SCAN-D4, r²SCAN+rVV10 and, in all but the dearest crystals, PBE0-D4 are single points on those structures. The compound is taken to stay this crystal and to evaporate whole: melting, other crystal forms, the loss of a ligand and decomposition weren't calculated, so a value doesn't show that it can be sublimed. Each molecule is in a cube that keeps it over 9 Å from its images, with a dipole correction. The crystal's k-mesh is 2×2×2 for its energies, in a primitive cell of 7.8×8.7×13.5 Å. PBE0's exact exchange is cut off at 7 Å in both phases. No larger or smaller molecule was tried in the vapour. Every method shares rev-vdW-DF2's harmonic vibrations. The crystal has no thermal expansion or disorder, which overstates the entropy of sublimation and the pressure. The gas is ideal, with one conformer and any mirror image. Above its melting point the real pressure is the liquid's, which is lower. The vibrations come from finite differences, of 0.007 Å in the gas and 0.007 Å in the crystal, in a cell of 150 atoms at one k-point, with Phonopy and no dipole–dipole correction. Imaginary modes count as real, and none as under 8 cm⁻¹.", "known_errors": ["In a check against measurements, rev-vdW-DF2 met our marks for enthalpies and temperatures, but missed our mark for changes between like compounds. They're mostly halides, carbonyls, cyclopentadienyls and β-diketonates, with no amide or alkoxide. Some vibrations, single points and gases' shapes were redone after its first scores.", "On 69 measured crystals the enthalpy's mean error was 13% in rev-vdW-DF2, 13% in r²SCAN-D4, 19% in r²SCAN+rVV10 and 11% in PBE0-D4, with biases of +8%, +3%, +17% and +3%. Part of that is the measurements', as two of one compound differ by 13% on average, in the 39 that have several. In rev-vdW-DF2 the change between 92 like pairs was off by 14 kJ/mol (81% of its mean size), with the right sign in 40 of the 53 changes of 10 kJ/mol or more.", "On 29, the kelvins at which a measured pressure is reached were off by 8%, 12%, 8% and 12%, in that order of methods, and the pressures by a mean 1.0, 1.6, 1.0 and 1.7 powers of ten. For the 16 metal-organics, hypothetical packings included, log10 of the calculated pressure over the measured one averaged +1.2, +1.9, +0.1 and +2.4, and 9 M(acac)3's entropies of sublimation were 12 to 20% too high, which r²SCAN+rVV10's high enthalpies offset.", "Hypothetical packings were off by 24% in 25 enthalpies and 15% in 6 temperatures, in rev-vdW-DF2. The worst temperature, ZrBr4's, was off by -44%.", "A second DFT program, our DFT code, repeated 44 early crystals' static energies on the same structures. It differed by a mean 1.5% in r²SCAN+rVV10, but was always lower in rev-vdW-DF2: by 4 to 7% for compounds with carbon, and by up to 18% for halides.", "In small crystals, 680 eV (six tested) or finer grids (five) moved the static energies by 0.6% at most. Another 3 Å on the least vacuum and the mesh's least repeat (eleven) moved them by up to 0.3%, or 2% in SbI3. A larger cell for the vibrations moved six crystals' entropies by up to 1.6%, and their lowest optical modes by up to 7%, but in 39 whose first cell had forces of over 0.04 eV/Å it moved the entropy by up to 6%, and in 17 of those a low mode by 10 to 58%. ", "For a random 30 early molecules of over 35 atoms, a longer search of the gas's shapes, from another seed, gained at most 0.6 kJ/mol (0.3% of the static energy). "], "spin": {"net_unpaired_electrons": "0", "about": "No other spin of the crystal's own molecule was calculated."}, "sublimation": [{"change": "Os3(CO)10ClH, crystal → Os3(CO)10ClH, gas", "static_energy_kJ_per_mol": {"rev-vdW-DF2": 103.4, "r²SCAN-D4": 105.3, "r²SCAN+rVV10": 119.6, "PBE0-D4": 112.5, "range": "16.2 kJ/mol, 15% of their mean size"}, "enthalpy_at_298_K_kJ_per_mol": {"rev-vdW-DF2": 98.8, "r²SCAN-D4": 100.7, "r²SCAN+rVV10": 115.0, "PBE0-D4": 107.9, "range": "16.2 kJ/mol, 15% of their mean size"}, "entropy_at_298_K_and_1_bar_J_per_mol_K": 250, "zero_point_change_kJ_per_mol": -3.5}], "vapour_pressure_over_the_crystal": {"°C": [0, 25, 50, 100], "log10_Pa": {"r²SCAN-D4": [-1.2, 0.4, 1.8, 4.0], "r²SCAN+rVV10": [-3.9, -0.5, 2.0], "PBE0-D4": [-2.6, 0.6, 3.0]}, "K_at_which_it_is_133_Pa_(1_Torr)": {"rev-vdW-DF2": 324, "r²SCAN-D4": 330, "r²SCAN+rVV10": 377, "PBE0-D4": 354, "range": "53 K, 15% of their mean size"}}, "parts_of_the_first_static_energy_kJ_per_mol": {"parting_the_rigid_molecules_in_rev-vdW-DF2": 106.2, "their_relaxing_in_the_gas_in_rev-vdW-DF2": -2.8, "the_D4_term_of_r²SCAN-D4": 72.7, "the_D4_term_of_PBE0-D4": 128.8}, "in_rev-vdW-DF2": {"mean_bonds_Å": {"measured": {"Os–C": 1.924, "Os–Cl": 2.455, "Os–Os": 2.832, "Os to Os (bridged, and perhaps no bond)": 2.846}, "relaxed_crystal": {"Os–C": 1.921, "Os–Cl": 2.465, "Os–Os": 2.876, "Os to Os (bridged, and perhaps no bond)": 2.866}, "gas": {"Os–C": 1.922, "Os–Cl": 2.473, "Os–Os": 2.871, "Os to Os (bridged, and perhaps no bond)": 2.86}}, "crystal": {"density_g_per_cm3": 3.57, "short_contacts_between_molecules_Å": {"Cl···C": 3.3, "O···C": 3.09, "C···C": 3.45, "Os···Cl": 4.15}, "lowest_optical_modes_at_Γ_cm-1": "15 23 32 34 39 40 45 46 49 61 63 63", "space_group": "P-1", "hall_symbol": "-P 1", "cell_Å_and_degrees": [7.772, 8.729, 13.52, 94.96, 102.954, 110.172], "fractional_sites": "Os 0.3820 0.1736 0.2968; Os 0.0865 0.2735 0.1901; Os 0.9902 0.9468 0.2393; Cl 0.9252 0.1756 0.3229; O 0.3267 0.3281 0.4983; O 0.3779 0.0226 0.0787; O 0.5738 0.9561 0.4075; O 0.7336 0.4829 0.3036; O 0.2955 0.6214 0.3212; O 0.3088 0.3552 0.0297; O 0.7377 0.3385 0.0700; O 0.5583 0.7360 0.1702; O 0.0866 0.6965 0.1141; O 0.0787 0.7997 0.4340; C 0.3422 0.2675 0.4229; C 0.3782 0.0778 0.1599; C 0.5008 0.0374 0.3658; C 0.6009 0.3679 0.3032; C 0.2196 0.4918 0.2686; C 0.2235 0.3234 0.0905; C 0.8656 0.3098 0.1144; C 0.7192 0.8182 0.1942; C 0.0519 0.7934 0.1625; C 0.0448 0.8547 0.3605; H 0.9635 0.0527 0.1271"}, "gas": {"Os3(CO)10ClH": {"search": "The learned potential OrbMol-v2 relaxed 40 shaken starts, with any groups turned, and no other isomer tried. DFT relaxed the shape that it has in the crystal's start, and the potential's lowest. They ended within 0.3 kJ/mol.", "ligand_atoms_at_bonding_distance": "Os has 4 C; Os has 3 C and 1 Cl and 1 H (×2)", "dipole_D": 0.77, "symmetry_within_0.3_Å": {"symmetry_number": 1}, "lowest_modes_cm-1": "36 39 39 50 51 60 69 72 73 76 79 81", "structure_Å": "Os -0.583 -1.214 -0.885; Os 1.541 0.613 -0.258; Os -0.930 0.756 1.175; Cl 1.212 -0.066 2.097; O 0.566 -3.129 1.287; O -1.586 0.995 -2.834; O -3.354 -2.568 -0.754; O 0.779 -2.806 -3.151; O 3.533 -1.622 -0.937; O 1.547 1.600 -3.140; O 3.576 2.771 0.603; O -1.002 3.035 3.258; O -3.343 1.882 -0.304; O -2.692 -1.263 2.673; C 0.152 -2.388 0.500; C -1.208 0.182 -2.101; C -2.311 -2.061 -0.808; C 0.262 -2.209 -2.300; C 2.788 -0.769 -0.690; C 1.528 1.214 -2.045; C 2.794 1.965 0.316; C -0.935 2.180 2.479; C -2.419 1.441 0.244; C -2.038 -0.490 2.109; H 0.192 1.805 0.152"}}}, "run_times": ["r²SCAN single point on a molecule, to choose its spin, in VASP (25 atoms): 82 s on 16 vCPUs (Intel Xeon).", "rev-vdW-DF2 relaxation of a crystal and its cell in VASP (50 atoms): 5,437 s on 16 vCPUs (AMD EPYC).", "rev-vdW-DF2 force constants of a crystal by finite differences in VASP, 5 runs (150 atoms): 6,905 to 11,283 s each on 16 vCPUs (AMD EPYC, Intel Xeon).", "phonons and free energies from the force constants, in Phonopy (50 atoms): 2 s on 4 vCPUs (Intel Xeon).", "single points on a crystal, up to r²SCAN+rVV10, in VASP (50 atoms): 464 s on 16 vCPUs (AMD EPYC).", "single points on a crystal, up to PBE0, in VASP (50 atoms): 4,611 s on 16 vCPUs (AMD EPYC).", "rev-vdW-DF2 single point on a molecule in its crystal's shape, in VASP (25 atoms): 157 s on 16 vCPUs (AMD EPYC).", "a search of a molecule's shapes, with the learned potential OrbMol-v2 (25 atoms): 64 s on 8 vCPUs (Intel Xeon).", "rev-vdW-DF2 relaxation of a molecule in VASP, 2 runs (25 atoms): 1,840 to 3,046 s each on 16 vCPUs (AMD EPYC, Intel Xeon).", "rev-vdW-DF2 force constants of a molecule by finite differences in VASP, 2 runs (25 atoms): 2,005 to 2,260 s each on 16 vCPUs (AMD EPYC, Intel Xeon).", "single points on a molecule, up to r²SCAN+rVV10, in VASP (25 atoms): 544 s on 16 vCPUs (AMD EPYC).", "single points on a molecule, up to PBE0, in VASP (25 atoms): 230 s on 16 vCPUs (AMD EPYC)."]}